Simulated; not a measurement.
{"formula": "Sc5SbSe5", "space_group": "C2/m", "property": "surface energy and work function", "of": {"face": "(0 1 0)", "termination": "Sc5SbSe5, with Sc5SbSe5 at 2.77 Å beneath it as cut"}, "method": {"name": "r²SCAN on a slab", "program": "dft", "known_error": "In our r²SCAN tests, work functions were 0.2 eV too low on average and up to 0.7 (37 faces of 16 crystals), and five elements' mean surface energies within 21% of measurement; compounds' are untested."}, "notes": ["The surface stress is rough: in our test on one face of a metal, it went from 0.8 to 1.9 N/m with the mesh and the thickness.", "The cut breaks 8.8 Sc–Se (2.77 to 2.78 Å) and 2.2 Sc–Sb (2.77 Å) bonds per nm², for the two new faces together.", "The slab is bare and stoichiometric. A learned potential (PET-OMat) chose its cut and starting positions, from which r²SCAN relaxed it. A reconstruction may have been missed, and no other thickness was tried.", "The values leave out spin–orbit coupling."], "structure": {"cell": {"a": 12.305, "b": 5.545, "c": 7.801, "beta": 108.23}, "sites": [["Sc", "2a", 0, 0, 0], ["Sc", "4i", 0.3316, 0, 0.6544], ["Sc", "4i", 0.3342, 0, 0.1802], ["Sb", "2b", 0, 0.5, 0], ["Se", "2d", 0, 0.5, 0.5], ["Se", "4i", 0.1647, 0, 0.3344], ["Se", "4i", 0.1714, 0, 0.8391]], "relaxed_in": "r²SCAN", "starting_structure": "a calculated one from the Alexandria database", "slab": {"atoms": 44, "thickness_A": 11.1, "surface_cell": {"a": 7.8, "b": 12.3, "gamma": 71.8}}}, "values": {"surface_energy_J_per_m2": 0.41, "work_function_eV": 3.6, "tensile_surface_stress_averaged_over_directions_N_per_m": 1.2, "outer_atoms_move_out_from_slab_middle_A": {"Sc": {"least": -0.26, "greatest": -0.16}, "Se": {"least": 0.02, "greatest": 0.18}, "Sb": 0.41}}, "ground_state": {"method": "r²SCAN", "program": "dft", "energy_above_hull_meV_per_atom": 38, "magnetic_order": "none"}, "run_times": {"this_property": ["The learned potential PET-OMat, first guess at the structure, which DFT may not use (11 atoms): 9 s on 4 vCPUs (AMD EPYC).", "The learned potential PET-OMat, screening and relaxations of candidate slabs, 3 runs (at most 112 atoms): from 19 s (1 face) to 4.5 min (15 faces) on 16 vCPUs, summing to 5.4 min.", "r²SCAN relaxation in a fixed cell (44 atoms, 15 k-points, cell with vacuum, 4 steps): 4 s on one H100 GPU.", "r²SCAN relaxation in a fixed cell, 3 runs (cell with vacuum, 5 steps): from 40 s (22 atoms, 49 k-points) to 97 s (44 atoms, 24 k-points) on 16 vCPUs (AMD EPYC), summing to 3.0 min.", "r²SCAN single point, 2 runs: 3.5 min (11 atoms, 1,200 k-points) and 7.8 min (44 atoms, 35 k-points, cell with vacuum) on 4 vCPUs.", "r²SCAN single point, 6 runs: from 25 s (11 atoms, 900 k-points) to 95 s (22 atoms, 486 k-points) on 16 vCPUs (AMD EPYC), summing to 6.0 min.", "Together these used 4.6 vCPU-hours and 4 s of an H100.", "These runs were for 4 cuts of its faces together."]}}